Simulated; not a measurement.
{"formula": "Mg5NiPd2In2", "space_group": "P4/mbm", "property": "optical response and colour of a metal", "method": {"name": "r²SCAN", "program": "dft", "known_error": "In our tests on 21 metals, its reflectance near 633 nm missed the measured one by 4 percentage points in the median, but by 19 to 28 in copper, TiN and AuAl₂, and in an earlier test by 38 in VN."}, "notes": ["The spectrum is that of independent particles, without local fields or spin–orbit coupling. The free electrons' damping isn't calculated, but taken as 0.1 eV. The transitions between bands are smeared by 0.1 eV, and their lifetimes, which would smooth peaks and dips, are left out.", "A reflectance is a flat surface's at normal incidence, and the colour is that of its mirror reflection in daylight. They and ε are means over polarisations. The film is free-standing and has that mean ε, and the sunlight is AM1.5G. The sphere is far smaller than the wavelength, and a value for a range is a mean over photon energy.", "The lowest plasmon is taken as the first energy at which ε₁ rises through zero with an ε₂ under 2, or under 5 if that zero is sharp. The strongest peak of energy loss can lie far higher. Over 8 eV ε₁ often grazes zero, so the plasmon can be many eV wide, and another zero could have counted. Its energy hasn't been tested against measurement."], "structure": {"cell": {"a": 10.97, "c": 3.11}, "sites": [["Mg", "2c", 0, 0.5, 0.5], ["Mg", "8j", 0.0486, 0.1888, 0.5], ["Ni", "2a", 0, 0, 0], ["Pd", "4g", 0.3616, 0.8616, 0], ["In", "4g", 0.1783, 0.6783, 0]], "relaxed_in": "r²SCAN", "starting_structure": "a calculated one from the Alexandria database"}, "values": {"unscreened_plasma_energy_of_free_electrons_eV": 5.42, "polarisation_of_plasmon_and_onset": "none, as they are those of the mean ε", "lowest_plasmon_eV": 10.24, "interband_onset_eV": null, "reflectance_percent": {"450 nm": 70, "550 nm": 76, "633 nm": 77, "650 nm": 76}, "permittivity_at_633_nm": {"ε1": -20, "ε2": 18}, "interband_ε2": {"0.5 eV": 158, "0.75 eV": 79, "1 eV": 47, "1.25 eV": 27, "1.5 eV": 22, "2 eV": 16, "3 eV": 8.1, "5 eV": 3.1}, "plasmonic_quality_−ε1/ε2_at_633_nm": 1.1, "colour_CIELAB": {"L*": 90, "a*": -2, "b*": 5, "C*": 5}, "sunlight_absorbed_by_an_opaque_piece_percent": 22, "daylight_through_a_10_nm_film_percent": 24, "width_of_hyperbolic_range_eV": 0.0, "absorption_of_a_small_sphere_in_water_um2_per_um3": {"400 to 700 nm": 15, "700 to 1350 nm": 2.7}, "mean_interband_ε2_from_800_to_2500_nm": 57}, "ground_state": {"method": "r²SCAN", "program": "dft", "energy_above_hull_meV_per_atom": 105, "magnetic_order": "none"}, "notes_on_the_results": {"notes": ["With the transitions between bands, the lowest plasmon lies at 10.24 eV, where the mean ε₁ rises through zero and ε₂, with the free electrons' part, is 0.95.", "The mean ε₂ of the transitions between bands is already over 1 at 0.3 eV, the lowest energy that is looked at, so no onset is given. A clear window, in which it stays under 1 just above the plasmon, is looked for only where the plasmon lies under 5 eV.", "The absorption of a small sphere of it in water has no strong, clear peak between 0.5 and 5 eV, but rises to 166 μm² per μm³ by 5 eV. The sphere's plasmon needs ε₁ near −3.5 and a small ε₂."]}, "run_times": {"this_property": ["r²SCAN single point with independent-particle optics (20 atoms, 162 k-points, 272 bands, k·p interpolation between the k-points): 9.0 min on 4 vCPUs (Intel Xeon)."]}}